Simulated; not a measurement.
{"formula": "AgCd2TeO6", "space_group": "P1", "property": "effective masses", "method": {"name": "r²SCAN without spin–orbit coupling or phonons, as the bare bands' conductivity masses, averaged over each edge's carriers at 300 K", "program": "The DFT code and BoltzTraP2 26.3.1"}, "notes": ["A carrier's mass is the harmonic mean over directions.", "The distance to the next band is the least at one k-point, among the states within 0.1 eV of the edge.", "The moments are held in their order, which a real crystal may have lost at 300 K. Another order, even of nearly the same energy, can halve or double a heavy mass.", "Values are capped at 50 mₑ. A heavier mass is only rough, and the interpolation's noise can make it far too light.", "The remaining notes are on the crystal's structure and ground state.", "r²SCAN can choose the wrong magnetic order, or give one to a crystal that really has none."], "caution": "Some of these results are doubtful; see the notes after them.", "values": {"electron_mass_mₑ": 7.1, "electron_masses_by_direction_mₑ": {"at 18° from [1−10]": 4.4, "at 20° from [110]": 5.6, "at 2° from the normal to the ab plane": "over 50"}, "electron_density_of_states_mass_mₑ": 9.2, "effective_density_of_conduction_states_at_300_K_per_cm3": 7e+20, "distance_to_the_next_conduction_band_of_its_spin_eV": 1.14, "hole_mass_mₑ": 4.2, "hole_masses_by_direction_mₑ": {"at 17° from a": 2.1, "at 11° from b": 5.1, "at 13° from the normal to the ab plane": 23}, "hole_density_of_states_mass_mₑ": 8.0, "effective_density_of_valence_states_at_300_K_per_cm3": 5.6e+20, "distance_to_the_next_valence_band_of_its_spin_eV": 0.31}, "structure": {"cell": {"a": 5.366, "b": 5.542, "c": 5.72, "alpha": 116.54, "beta": 117.32, "gamma": 90.05}, "sites": [["Ag", "1a", 0, 0, 0], ["Cd", "1a", 0.2731, 0.8158, 0.5265], ["Cd", "1a", 0.7669, 0.3439, 0.543], ["Te", "1a", 0.4911, 0.4769, 0.9799], ["O", "1a", 0.1671, 0.2451, 0.5713], ["O", "1a", 0.248, 0.7046, 0.0883], ["O", "1a", 0.3863, 0.2288, 0.0961], ["O", "1a", 0.6066, 0.6946, 0.8382], ["O", "1a", 0.6936, 0.2069, 0.8232], ["O", "1a", 0.8189, 0.6689, 0.3835]], "relaxed_in": "r²SCAN", "starting_structure": "a calculated one from the Alexandria database"}, "ground_state": {"method": "r²SCAN", "program": "dft", "energy_above_hull_meV_per_atom": 49, "magnetic_order": "antiferromagnetic"}, "notes_on_the_results": {"notes": ["Electrons: 4.40 mₑ at 18° from [1−10], 5.57 at 20° from [110] and 55 at 2° from the normal to the ab plane, with a harmonic mean of 7.06. Their density-of-states mass, with all bands and valleys, is 9.18 mₑ. At the edge's own wavevector, the next band of its spin lies 2.44 eV higher. Among the states within 0.1 eV of the edge, that vertical distance falls to about 1.14 eV.", "The gap of these bands, 0.68 eV, is well under HSE06's, 1.90, so their edges may be other states than the real ones, or have other shapes.", "The magnetic cell is twice as large as the crystal's primitive cell. That folds the bands, so the next band can be the same one, brought from another wavevector.", "The remaining notes are on the crystal's structure and ground state.", "Without a U, the gap in r²SCAN of a compound with moments on an open d shell can be several times too narrow."], "on_the_method": {"known_error": "We have no test on magnets or on bands as narrow as its electrons' and holes', whose masses depend strongly on the functional, and whose real carriers often hop as small polarons."}}, "run_times": {"this_property": ["r²SCAN single point with band energies, 6 runs (20 atoms, 168 k-points, spin-polarised): from 37 s (bands at 2 k-points) to 4.0 min (bands at 320 k-points) on 16 vCPUs (Intel Xeon), summing to 16 min.", "BoltzTraP2, band interpolation and Boltzmann transport (20 atoms, 8 bands, 640 irreducible k-points): 10 s on 4 vCPUs (AMD EPYC).", "Together these used 4.2 vCPU-hours."]}}